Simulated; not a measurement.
{"formula": "C3H4Cl2N4O4", "space_group": "Cc", "property": "refractive index and optical absorption", "method": {"name": "r²SCAN+rVV10 by independent particles, moved to HSE06's gap, without excitons, local fields, phonons or spin–orbit coupling", "program": "dft", "known_error": "In our tests on three crystals of molecules or rare-gas atoms the refractive index was 6 to 9% too high, partly because their relaxed cells are denser than the measured ones."}, "notes": ["Local fields, which are strong in a molecule or a molecular ion, would lower the index most along its bonds, and can halve the birefringence, though they hardly changed a carbonate's.", "The onsets rest on HSE06's gap, which is too narrow in such crystals, and leave out excitons, which lower a real edge and so take back much of that error, or reverse it. In our two tests, that gap lay 0.3 and 0.4 eV above the measured edge of absorption.", "The remaining notes are on the crystal's structure and ground state.", "In a crystal of molecules, the gap in r²SCAN+rVV10 was typically 35 to 45% narrower than by G₀W₀ in our tests."], "values": {"refractive_index_at_long_wavelengths": 1.75, "electronic_permittivity": 3.08, "refractive_index_at_589_nm": 1.8, "refractive_index_at_589_nm_by_polarisation": {"along c": 1.73, "along b": 1.79, "perpendicular to the bc plane": 1.87}, "birefringence_at_long_wavelengths": 0.132, "birefringence_at_589_nm": 0.144, "abbe_number": 22, "onset_of_direct_absorption_at_1_per_μm_eV": 3.23, "onset_above_band_gap_eV": 0.05, "onset_of_direct_absorption_at_10_per_μm_eV": 3.57, "direct_absorption_at_589_nm_per_μm": 0, "efficiency_of_an_ideal_solar_cell_0.5_μm_thick_by_direct_absorption_percent": 2.1}, "structure": {"cell": {"a": 5.901, "b": 16.4, "c": 8.336, "beta": 100.32}, "sites": [["C", "4a", 0, 0.0877, 0], ["C", "4a", 0.1392, 0.1495, 0.1118], ["C", "4a", 0.1644, 0.1327, 0.7572], ["H", "4a", 0.0791, 0.1357, 0.6305], ["H", "4a", 0.1828, 0.1947, 0.8039], ["H", "4a", 0.3351, 0.1056, 0.7638], ["H", "4a", 0.4338, 0.4629, 0.2798], ["O", "4a", 0.1717, 0.2938, 0.1205], ["O", "4a", 0.1929, 0.0873, 0.3726], ["O", "4a", 0.3566, 0.2585, 0.4844], ["O", "4a", 0.4341, 0.3178, 0.8246], ["N", "4a", 0.0206, 0.0837, 0.8443], ["N", "4a", 0.0485, 0.238, 0.0665], ["N", "4a", 0.0822, 0.1383, 0.2889], ["N", "4a", 0.3664, 0.455, 0.5772], ["Cl", "4a", 0.1888, 0.4787, 0.9537], ["Cl", "4a", 0.433, 0.1438, 0.1228]], "relaxed_in": "r²SCAN+rVV10", "starting_structure": "a measured one from the Crystallography Open Database"}, "ground_state": {"method": "r²SCAN+rVV10", "program": "dft", "energy_above_hull_meV_per_atom": 662, "magnetic_order": "none"}, "notes_on_the_results": {"notes": ["Every transition is moved up by 1.10 eV, which makes the least direct gap 3.23 eV, as in HSE06. The band gap in HSE06 is 3.18 eV, and without phonons nothing is absorbed between the two.", "The transition across r²SCAN+rVV10's least direct gap, at Γ, is weak: its Kane energy 2|p|²/m is 0.04 eV, as a mean over polarisations. The first transition at that point whose mean Kane energy is 1 eV or more lies 2.88 eV higher.", "The polarisations' onsets lie close together: their spread, from where one reaches 1 per μm to where all do, is 0.02 eV.", "Up to 10 eV, the mean ε₂, smoothed by 0.1 eV, has 6 peaks, of which the lowest in energy and the most prominent are 0.60 at 3.6 eV, 4.4 at 5.3 eV, 3.3 at 6.2 eV and 2.1 at 9.3 eV.", "Sunlight (AM1.5G) offers 1.1 mA/cm² above the band gap of 3.18 eV, of which a film 500 nm thick on a mirror, with no reflection at its front, absorbs 0.8. With only the radiative loss of a perfect absorber with that gap, a film's efficiency would be 2.1%."]}, "run_times": {"this_property": ["HSE06 single point with band energies (34 atoms, 24 k-points, bands at 1 k-point): 36 s on 16 vCPUs (AMD EPYC).", "r²SCAN+rVV10 single point with independent-particle optics (34 atoms, 45 k-points, 165 bands, k·p interpolation between the k-points): 39 s on 16 vCPUs (AMD EPYC).", "r²SCAN+rVV10 single point with independent-particle optics (34 atoms, 45 k-points, 1 k-point for the optics, 46 empty bands): 31 s on 16 vCPUs (AMD EPYC).", "Together these used 28 vCPU-minutes."]}}